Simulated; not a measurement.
{"formula": "InSb2O4Cl", "space_group": "P4/mmm", "property": "relaxed structure and formation energy", "method": {"name": "r²SCAN", "program": "our DFT code", "known_error": "On oxides and halides in our tests, it missed measured formation enthalpies by 0.07 eV per atom and volumes by 1% on average. Its competing phases and elements may have used any of our builds. Put on one zero, their energies agreed within 0.13 meV per atom in nine of ten, but about one magnetic run in fifty ended in another state."}, "notes": ["A learned potential took the relaxation's first steps, and DFT finished it. No distortion of lower symmetry was looked for, except any that an order of spins or orbitals brings, so the crystal may be unstable against one.", "The values with spin–orbit coupling rest on a further run, with no atom moved. All the others leave it out. In our tests on six compounds, our DFT code and VASP differed by 0.01 eV per atom on average in the coupling's effect on the formation energy.", "The hull is built from a list of measured and predicted phases of these elements, in the same method. Most of those were relaxed by a learned potential and then loosely by DFT, which in a few left the potential's cell as it was.", "Our list of phases has no other structure of this formula, so none was compared.", "The gap of an oxide of Zn, Cd, In or tetravalent Sn in r²SCAN is often half the real one."], "values": {"formation_energy_eV_per_atom": -1.501, "energy_above_hull_meV_per_atom": 16, "cohesive_energy_eV_per_atom": 4.02, "band_gap_eV": 1.46, "gap_is_direct": false, "least_direct_gap_eV": 2.14, "density_g_per_cm3": 6.27, "volume_Å3_per_atom": 15.16, "magnetic_order": "none", "formation_energy_with_spin_orbit_eV_per_atom": -1.489, "band_gap_with_spin_orbit_eV": 1.43, "least_direct_gap_with_spin_orbit_eV": 2.11, "dimensions_of_bonding": 3, "is_polar": false, "nearest_neighbours_Å": {"Sb–O": 2.15, "In–O": 2.29, "Sb–Cl": 3.29}, "neighbours": {"In": "8 O at 2.29 Å [InO₈ cube]", "Sb": "4 O at 2.15 Å and 4 Cl at 3.29 Å", "O": "2 Sb at 2.15 Å and 2 In at 2.29 Å", "Cl": "8 Sb at 3.29 Å"}, "shortest_distances_of_other_pairs_Å": {"In–Sb": 3.57, "In–In": 3.72, "Sb–Sb": 3.72}, "lowest_mixture_of_other_formulas": [{"formula": "In2Sb2O5Cl2", "space_group": "P-1", "share_of_atoms": 0.688, "formation_energy_eV_per_atom": -1.568, "structure_is_by_analogy": true}, {"formula": "Sb2O3", "space_group": "Fd-3m", "share_of_atoms": 0.312, "formation_energy_eV_per_atom": -1.406, "structure_is_from": "the Materials Project"}], "energy_above_that_mixture_meV_per_atom": 16}, "structure": {"cell": {"a": 3.721, "c": 8.759}, "sites": [["In", "1a", 0, 0, 0], ["Sb", "2h", 0.5, 0.5, 0.2749], ["O", "4i", 0, 0.5, 0.1529], ["Cl", "1b", 0, 0, 0.5]], "relaxed_in": "r²SCAN", "before_relaxation": {"source": "a calculated one, made by putting other elements into a structure from the Materials Project or the Crystallography Open Database and relaxing it with the learned potential PET-OMat", "space_group": "P4/mmm", "cell": {"a": 3.769, "c": 8.764}, "sites": [["In", "1a", 0, 0, 0], ["Sb", "2h", 0.5, 0.5, 0.2771], ["O", "4i", 0, 0.5, 0.1549], ["Cl", "1b", 0, 0, 0.5]]}}, "notes_on_the_results": {"notes": ["Through its 8 O, In shares edges with 4 In and 8 Sb. Through its 4 O and 4 Cl, Sb shares faces with 5 Sb, edges with 4 In and 4 Sb, and corners with 8 Sb.", "The formation energy is relative to tetragonal In, rhombohedral Sb, O₂ molecules and Cl₂ molecules.", "The relaxed crystal is itself among the listed phases, one from Alexandria.", "No moments survive from a start with parallel spins.", "The band gap is indirect, from R to Γ. The least direct gap lies at Γ."]}, "run_times": {"relaxation_and_ground_state": ["The learned potential PET-MAD, first guess at the structure, which DFT may not use (8 atoms): 10 s on 4 vCPUs (AMD EPYC).", "Our DFT code, r²SCAN single point, 2 runs (8 atoms): 5 s (64 k-points) and 8 s (72 k-points, spin-polarised) on 4 vCPUs.", "Our DFT code, r²SCAN relaxation, 2 runs (8 atoms): 9 s (72 k-points, 6 steps) and 12 s (294 k-points, 3 steps) on 4 vCPUs (Intel Xeon).", "Our DFT code, r²SCAN single point with band energies, 2 runs (8 atoms, 72 k-points): 7 s (bands at 15 k-points) and 8 s (bands at 70 k-points) on 4 vCPUs (Intel Xeon).", "Our DFT code, r²SCAN+SOC single point with band energies (8 atoms, 64 k-points, bands at 11 k-points): 15 s on 4 vCPUs (Intel Xeon).", "Together these used 4.9 vCPU-minutes."]}}